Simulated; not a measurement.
{"formula": "KLi2SnF8", "space_group": "P-1", "property": "orbital make-up of the electronic states", "method": {"name": "r²SCAN, with Löwdin's projections of the states", "program": "our DFT code", "known_error": "In our tests on 61 crystals, our DFT code and VASP agreed within 0.05 eV on a centre and 1 point on a share nine times in ten, but another choice of orbitals often changes a share by 10 to 60% of itself, and typically moves a centre by 0.1 eV, or by 0.3 for an early metal's d and 0.7 for a metal's p."}, "notes": ["Our DFT code projects the states on free atoms' orbitals, made orthogonal by Löwdin's method, and our own script averages over energy, so counts and shares are approximate.", "A shell's centre is the mean energy of the middle 80% of its filled states, over all its element's atoms, and its marks are the means around their 10% and 90% points. Its count includes its share of the bonds, so a formally empty shell has one too.", "What a shell has below the lowest energy that is counted, as in the 2s bands of N, O and F, is left out, so its count can be short.", "Energies are from the valence-band top, and states are counted down to −12 eV, or −17 for K 3p and Sn 5s. A shell may have gaps between its marks, so its centre is a mean and needn't be a level. Weight in a distant band can pull a mark far out, and the centre too.", "The shares of the highest filled and the lowest empty state are means over any states that are degenerate with them. Those within 0.3 eV can differ, since a flatter band nearby can outweigh that state.", "The rest of the states lies in shells that aren't named, such as most elements' outer s, or in no orbital, as between the atoms. Most metals' empty p shells aren't projected on, so their neighbours' counts and shares take in part of that weight.", "These states are calculated without spin–orbit coupling, which would split Sn 5p.", "The remaining notes are on the crystal's structure and ground state.", "Where the moments lie on non-metals, the gap in r²SCAN can be far narrower than a hybrid functional's.", "r²SCAN can choose the wrong magnetic order, or give one to a crystal that really has none."], "caution": "The crystal's structure or ground state is in some doubt; see the notes after the results.", "values": {"filled_shells": {"K 3p": {"electrons_per_atom": 6.0, "centre_eV": -9.28, "lower_mark_eV": -9.3, "upper_mark_eV": -9.2}, "Sn 5s": {"electrons_per_atom": 0.5, "centre_eV": -5.79, "lower_mark_eV": -5.9, "upper_mark_eV": -5.7}, "Sn 5p": {"electrons_per_atom": 0.7, "centre_eV": -3.5, "lower_mark_eV": -3.9, "upper_mark_eV": -2.4}, "F 2p": {"electrons_per_atom": 5.6, "centre_eV": -1.74, "lower_mark_eV": -3.7, "upper_mark_eV": -0.7}}, "shares_within_0.3_eV_of_the_valence_band_top_percent": {"F 2p": 99, "the rest": 1}, "shares_within_0.3_eV_of_the_conduction_band_bottom_percent": {"F 2p": 97, "the rest": 3}, "shares_of_the_highest_filled_state_percent": {"F 2p": 99, "the rest": 1}, "shares_of_the_lowest_empty_state_percent": {"F 2p": 95, "the rest": 5}, "other_spins_edge_below_the_valence_band_top_eV": 0.35, "other_spins_edge_above_the_conduction_band_bottom_eV": 3.56, "top_and_bottom_have_opposite_spins": false}, "structure": {"cell": {"a": 4.688, "b": 4.688, "c": 7.558, "alpha": 92.34, "beta": 92.19, "gamma": 91.71}, "sites": [["K", "1a", 0, 0, 0], ["Li", "2i", 0.4765, 0.5065, 0.304], ["Sn", "1b", 0, 0, 0.5], ["F", "2i", 0.2169, 0.177, 0.3137], ["F", "2i", 0.2227, 0.2022, 0.6963], ["F", "2i", 0.2777, 0.6891, 0.5035], ["F", "2i", 0.33, 0.5513, 0.0625]], "relaxed_in": "r²SCAN", "starting_structure": "a calculated one from the Alexandria database"}, "ground_state": {"method": "r²SCAN", "program": "our DFT code", "energy_above_hull_meV_per_atom": 50, "magnetic_order": "ferromagnetic", "kind_of_order_is_decided_in_this_method": false}, "notes_on_the_results": {"notes": ["The highest energy at which K 3p holds most of the states is −9.18 eV, and the next band begins 3.25 eV above that.", "The remaining notes are on the crystal's structure and ground state.", "The magnetic order is undecided, since the lowest states are too close to rank with confidence.", "The gap depends on the order: in r²SCAN and on the same k-points, another state, with opposed spins and no net moment, has a gap that is 0.05 eV wider."]}, "run_times": {"this_property": ["Our DFT code, r²SCAN single point with density of states (12 atoms, 144 k-points, 1,152-point k-mesh for the density of states, spin-polarised): 92 s on 16 vCPUs (Intel Xeon)."]}}